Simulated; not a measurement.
{"formula": "Y3ONSe2", "space_group": "C2/m", "property": "electric field gradients and quadrupole couplings", "method": {"name": "r²SCAN", "program": "dft", "known_error": "In our tests on 74 crystals, 83 quadrupole couplings of various elements lay typically 10% from the measured ones, and within 25% four times in five, though small ones can be far off."}, "notes": ["The gradients are for atoms at rest. Vzz is the tensor's principal value of largest size. A coupling is the size of eQVzz/h, for the isotope's tabulated quadrupole moment Q (Stone, IAEA, INDC(NDS)-0833, 2021). A site's number counts its element's sites in the structure's order.", "The remaining notes are on the crystal's structure and ground state.", "The gap in r²SCAN is typically 20 to 30% too narrow, by our tests."], "structure": {"cell": {"a": 15.497, "b": 3.902, "c": 9.721, "beta": 98.17}, "sites": [["Y", "4i", 0.0478, 0, 0.2573], ["Y", "4i", 0.1939, 0, 0.6751], ["Y", "4i", 0.393, 0, 0.0564], ["O", "4i", 0.4622, 0, 0.8627], ["N", "4i", 0.0948, 0, 0.8103], ["Se", "4i", 0.2145, 0, 0.1495], ["Se", "4i", 0.3695, 0, 0.5301]], "relaxed_in": "r²SCAN", "starting_structure": "a calculated one, made by putting other elements into a structure from the Materials Project or the Crystallography Open Database and relaxing it with the learned potential PET-OMat"}, "values": {"sites": {"Y1": {"Vzz_1e21_V_per_m2": 11.9, "asymmetry": 0.09}, "Y2": {"Vzz_1e21_V_per_m2": -6.72, "asymmetry": 0.11}, "Y3": {"Vzz_1e21_V_per_m2": 2.96, "asymmetry": 0.17}, "O": {"Vzz_1e21_V_per_m2": -1.72, "asymmetry": 0.78, "isotope": "17O", "quadrupole_coupling_size_MHz": 1.07, "highest_NQR_line_MHz": 0.293}, "N": {"Vzz_1e21_V_per_m2": -1.77, "asymmetry": 0.19, "Vzz_axis": "along a", "isotope": "14N", "quadrupole_coupling_size_MHz": 0.875, "highest_NQR_line_MHz": 0.698}, "Se1": {"Vzz_1e21_V_per_m2": 6.18, "asymmetry": 0.03}, "Se2": {"Vzz_1e21_V_per_m2": 1.37, "asymmetry": 0.47}}}, "ground_state": {"method": "r²SCAN", "program": "dft", "energy_above_hull_meV_per_atom": 2, "magnetic_order": "none"}, "notes_on_the_results": {"notes": ["By Löwdin's projections, N's p orbital along the axis of Vzz holds 1.44 electrons, and the two across it 1.41 each on average. These counts move charge from anions to cations, so they compare only between sites with like neighbours, and to about 0.03 electron. In our tests an imbalance of under 0.2 electron followed the gradient poorly."]}, "run_times": {"this_property": ["r²SCAN single point with electric field gradients (14 atoms, 144 k-points): 7 s on 16 vCPUs (AMD EPYC).", "r²SCAN single point (14 atoms, 144 k-points): 9 s on 16 vCPUs (AMD EPYC).", "Together these used 4.3 vCPU-minutes."]}}